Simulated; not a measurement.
{"formula": "VP4", "space_group": "C2/m", "property": "magnetocrystalline anisotropy and orbital moments", "method": {"name": "r²SCAN with spin–orbit coupling, in the projected form, by second variation, summed by tetrahedra", "program": "dft", "known_error": "On 20 ferromagnetic metals in our tests, given their measured structures and orders, it had the measured easy direction for 16 and the anisotropy constant within a factor of two for 10, but another order can reverse its sign. r²SCAN has no unique form for spins that can tilt. On 60 random magnets with small cells, in the DFT code but with smearing, older PAW data and coarser k-meshes, the spin–orbit part in its multicollinear form, which we trust less, differed from the projected form's by a median of 21%, and had the other sign for 6. In the projected form, second variation came within 10% of self-consistent runs for 56 of the 58 of those that had both."}, "notes": ["The anisotropy is for 0 K, and includes the dipolar energy. We haven't tested the orbital moments against measurements.", "An element's sites are numbered as they come in the structure.", "The remaining notes are on the crystal's structure and ground state.", "r²SCAN can give a metal moments that are too large, or that the real one lacks, and can choose the wrong order."], "caution": "The crystal's structure or ground state is in some doubt; see the notes after the results.", "values": {"anisotropy_constant_MJ_per_m3": 0.0046, "anisotropy_energy_meV_per_magnetic_atom": 0.0023, "easy_axis": "[1 0 −0.40]", "hard_axis": "[104]", "direction_is_clear_of_the_k_point_error": false, "orbital_moments_μB": {"spins along [1 0 −0.40]": {"V": -0.006}, "spins along b": {"V": -0.009}}}, "structure": {"cell": {"a": 9.983, "b": 3.293, "c": 5.127, "beta": 108.56}, "sites": [["V", "2a", 0, 0, 0], ["P", "4i", 0.2278, 0, 0.341], ["P", "4i", 0.4359, 0, 0.2773]], "relaxed_in": "r²SCAN", "starting_structure": "a guess, made by putting other elements into another crystal's structure, and relaxing or resizing it with learned potentials"}, "ground_state": {"method": "r²SCAN", "program": "dft", "energy_above_hull_meV_per_atom": 50, "magnetic_order": "antiferromagnetic"}, "notes_on_the_results": {"notes": ["In the calculated order, spins are parallel out to 3.29 Å, and opposed in all of the V–V pairs at 5.13 Å and in all at 5.26 Å. The real crystal's pattern can be another.", "Spin–orbit coupling is added to the collinear state by second variation. In r²SCAN the spin moments within atomic spheres are V ±0.97, P2 ±0.04 μB.", "The easiest direction comes out as [1 0 −0.40]. Spins along b cost 0.0023 meV per magnetic atom more, and along [104], the hardest, 0.0162. The barrier between the first two is K = 0.0046 MJ/m³, to within about 0.0030 from the k-points and how they are summed. K is too near its error, so which direction is easier isn't settled.", "In meV per magnetic atom, the energy along b less that along [1 0 −0.40] is made of +0.0065 from spin–orbit coupling in second variation with smearing, +0.0030 from removing the smearing and −0.0072 from the dipolar fields between the atoms (without a sample's shape). Half the change in each element's spin–orbit energy is V −0.0012, P +0.0077. That splits what two elements cause together equally between them, and would add up to the first part if second order were exact.", "Orbital moments are means over a site's atoms, projected on orthogonalised (Löwdin) atomic orbitals, in second variation, and positive where parallel to the atom's spin.", "The dipolar part is summed over the spin density of the run without spin–orbit coupling. It leaves out each atom's field on itself, taking an atom to be all the points that lie nearest to it. With touching spheres as the atoms, it would be −0.0066 meV per magnetic atom, in place of −0.0072.", "In its projected form, r²SCAN sees the spin density only along the direction that is being tested, so a tilt of the spins away from that direction has no exchange field.", "The finest k-mesh has 1,920 points. The directions' energies are summed on it by tetrahedra, which have no smearing but converge more slowly with the k-mesh. The density, the spin and orbital moments and the elements' shares have a Gaussian smearing of 0.1 eV. The PAW data and the cutoff, of 429 eV, are the defaults of the DFT code.", "The remaining notes are on the crystal's structure and ground state.", "The crystal lies 50 meV per atom above another structure of this formula, a measured one (COD 1536132) in space group C2/c."]}, "run_times": {"this_property": ["r²SCAN single point (10 atoms, 240 k-points, spin-polarised): 11 s on 4 vCPUs (Intel Xeon).", "NumPy and SciPy, dipolar sum over the spin density: 3 s on 4 vCPUs (Intel Xeon).", "r²SCAN single point with force-theorem magnetic anisotropy, continued from the converged state (10 atoms, 240 k-points, 1,920-point k-mesh for the non-self-consistent bands, spin-polarised): 2.7 min on 4 vCPUs (Intel Xeon).", "Together these used 12 vCPU-minutes."]}}